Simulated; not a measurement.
{"formula": "La2AgGeSe5", "space_group": "Cmc2_1", "property": "orbital make-up of the electronic states", "method": {"name": "r²SCAN+rVV10, with Löwdin's projections of the states", "program": "our DFT code", "known_error": "In our tests on 61 crystals, our DFT code and VASP agreed within 0.05 eV on a centre and 1 point on a share nine times in ten, but another choice of orbitals often changes a share by 10 to 60% of itself, and typically moves a centre by 0.1 eV, or by 0.3 for an early metal's d and 0.7 for a metal's p."}, "notes": ["Our DFT code projects the states on free atoms' orbitals, made orthogonal by Löwdin's method, and our own script averages over energy, so counts and shares are approximate.", "A shell's centre is the mean energy of the middle 80% of its filled states, over all its element's atoms, and its marks are the means around their 10% and 90% points. Its count includes its share of the bonds, so a formally empty shell has one too.", "Energies are from the Fermi level, and states are counted down to −12 eV, or −17 for La 5d, Ge 4s, Ge 4p and Se 4p. A shell may have gaps between its marks, so its centre is a mean and needn't be a level. Weight in a distant band can pull a mark far out, and the centre too.", "Densities of states are of both spins, and are converged to about 5%, except beside narrow peaks and in dips. Those at the Fermi level are averaged over about 0.1 eV, so beside a steep edge they take in its tail.", "The rest of the states lies in shells that aren't named, such as most elements' outer s, or in no orbital, as between the atoms. Most metals' empty p shells aren't projected on, so their neighbours' counts and shares take in part of that weight.", "The d shell of La is wide enough to take in part of the neighbours' states, so its weight in the filled states and at the Fermi level can be too high.", "The f shell of La is empty in the free atom, so its count is mixed in from other states, and its weight in the filled states and at the Fermi level depends much on the projection.", "These states are calculated without spin–orbit coupling, which would split Se 4p."], "values": {"filled_shells": {"Ag 4d": {"electrons_per_atom": 9.8, "centre_eV": -4.26, "lower_mark_eV": -5.1, "upper_mark_eV": -2.4}, "La 5d": {"electrons_per_atom": 1.7, "centre_eV": null, "lower_mark_eV": null, "upper_mark_eV": -1.9}, "La 4f": {"electrons_per_atom": 0.2, "centre_eV": -2.46, "lower_mark_eV": -4.3, "upper_mark_eV": -1.3}, "Ge 4s": {"electrons_per_atom": 1.5, "centre_eV": -8.88, "lower_mark_eV": -14.9, "upper_mark_eV": -1.5}, "Ge 4p": {"electrons_per_atom": 2.2, "centre_eV": null, "lower_mark_eV": null, "upper_mark_eV": -2.2}, "Se 4p": {"electrons_per_atom": 4.6, "centre_eV": -3.51, "lower_mark_eV": -5.7, "upper_mark_eV": -1.6}}, "states_at_the_fermi_level_per_eV_per_atom": 0.05, "mean_states_per_eV_per_atom_in_ranges_from_the_fermi_level": {"−1.5 to 0 eV": 0.21, "−0.3 to 0 eV": 0.05, "0 to 0.3 eV": 0.07, "0 to 1.5 eV": 0.39}, "shares_at_the_fermi_level_percent": {"Se 4p": 44, "Ge 4s": 25, "La 5d": 9, "Ge 4p": 9, "La 4f": 4, "the rest": 9}, "states_at_the_fermi_level_per_eV_per_atom_of_its_element": {"Ag 4d": 0.002, "La 5d": 0.02, "La 4f": 0.01, "Ge 4s": 0.11, "Ge 4p": 0.038, "Se 4p": 0.039}}, "structure": {"cell": {"a": 4.361, "b": 17.749, "c": 11.602}, "sites": [["Ag", "4a", 0, 0.2197, 0], ["La", "4a", 0, 0.1223, 0.3466], ["La", "4a", 0, 0.1263, 0.7262], ["Ge", "4a", 0, 0.4323, 0.5725], ["Se", "4a", 0, 0.0425, 0.9842], ["Se", "4a", 0, 0.2949, 0.3548], ["Se", "4a", 0, 0.3136, 0.6775], ["Se", "4a", 0, 0.3661, 0.0321], ["Se", "4a", 0, 0.4974, 0.7583]], "relaxed_in": "r²SCAN+rVV10", "starting_structure": "a calculated one from the Alexandria database"}, "ground_state": {"method": "r²SCAN+rVV10", "program": "our DFT code", "energy_above_hull_meV_per_atom": 94, "magnetic_order": "none"}, "notes_on_the_results": {"notes": ["Part of La 5d lies far down, among the s bands, which pull its lower mark down to −11.9 eV, and can pull its centre too, which comes out at −4.26 eV, so neither is given as a value.", "Part of Ge 4p lies far down, among the s bands, which pull its lower mark down to −14.0 eV, and can pull its centre too, which comes out at −6.18 eV, so neither is given as a value.", "Within 1.5 eV of the Fermi level the density of states, per eV and atom and averaged over about 0.1 eV, is highest (2.93) at the upper end of that range. Within 1.5 eV of the Fermi level it is lowest (0.049) at −0.35 eV."]}, "run_times": {"this_property": ["Our DFT code, r²SCAN+rVV10 single point with density of states (18 atoms, 243 k-points, 1,536-point k-mesh for the density of states): 5.0 min on 16 vCPUs (AMD EPYC)."]}}